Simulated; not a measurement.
{"guest": "Zr", "face": "Rh(110)", "about": "Zr in place of Rh, from the face inwards. That bears on whether it gathers at the face of a growing film of Rh, or is buried in it.", "method": "Plane-wave PAW DFT in VASP 6.6.1, with its usual datasets at 450 eV. rev-vdW-DF2 made the structures, from the proposals of the learned potential PET-MAD. RPBE, BEEF-vdW and r²SCAN+rVV10 are single points on those, with all lengths scaled to each one's own lattice. The face is an ideal one, in a small cell with no other defect, and energies are electronic unless they say otherwise. The slab is Rh48, 9.3 Å thick with its lowest 12 atoms held, in a cell of 0.61 nm² by 22.9 Å. Its k-mesh is 3×3 for structures and 4×4 shifted for energies, which are extrapolated from a Gaussian smearing of 0.2 eV, and have a dipole correction. The slab's runs have no spin, and each state was tested for a magnet from one start in rev-vdW-DF2. Against rev-vdW-DF2's, lengths are +1.2% in RPBE, +1.2% in BEEF-vdW, -0.3% in r²SCAN+rVV10. The guest is counted from solid Zr, and the atom that it replaces from solid Rh.", "search": "One Rh atom was replaced in each of 4 of its planes. At each site, PET-MAD relaxed 32 starts up to 1.5 Å off the site, and DFT the lowest one or two that stayed within 2.4 Å of it and left the other atoms on theirs. Any structure in which whole planes of the film had slid was set aside, even if lower, since these values are for the unfaulted film. The guest may be lower between the atoms, on top of the face, or where a neighbour has filled the site, none of which is sought here, and nor is any barrier.", "known_errors": ["Our check against measurements, mostly quoted ones, had only lone atoms in pure metals, with no halogen and only two on a lattice site. It added the interstitials' zero-point energies. For the deepest H's energy against the enthalpy of solution in the bulk, in 14 cases (H), rev-vdW-DF2 was off by a mean 0.11 eV (24% of their mean size), and by 21% in the changes between them, which met our mark. The first figure is 42% in RPBE, 52% in BEEF-vdW and 23% in r²SCAN+rVV10. For the face's state against the deepest, beside the enthalpy of segregation, in 15 cases (C, S, Si and H), rev-vdW-DF2 was off by a mean 0.29 eV (23% of their mean size), and by 56% in the changes between them, which missed our mark. The first figure is 25% in RPBE, 25% in BEEF-vdW and 30% in r²SCAN+rVV10. Those on a lattice site were off by 0.70 eV (50%) and 0.75 eV (79%), against measurements that we had marked beforehand as weak.", "In random samples, the differences between a case's states and tops moved by a mean 0.01 eV (1% of their mean size) and at most 0.10 eV, in 174 cases, with two more k-points each way in rev-vdW-DF2. Lone atoms' formation energies then moved by a mean 0.01 eV (1% of their mean size) and at most 0.14 eV, in 171 cases. The Bader charges' grid wasn't tested.", "Our DFT code, a second code with its own datasets, differed on the energies between states and tops by a mean 0.02 eV (1% of their mean size) and at most 0.14 eV, in 122 cases, and in r²SCAN+rVV10 by a mean 0.02 eV (1% of their mean size) and at most 0.15 eV, in 122 cases. It didn't repeat the formation energies.", "On lattice sites, a larger slab moved those differences in rev-vdW-DF2 by a mean 0.11 eV (13% of their mean size) and at most 0.53 eV, in 18 cases, and the formation energies by a mean 0.09 eV (5% of their mean size) and at most 0.59 eV, in 20 cases.", "Between the atoms, a larger slab moved those differences in rev-vdW-DF2 by a mean 0.08 eV (4% of their mean size) and at most 0.37 eV, in 9 cases, and the formation energies by a mean 0.05 eV (4% of their mean size) and at most 0.20 eV, in 9 cases.", "With three times the starts, on the same potential, 1 of 119 states and 1 of 15 tops were new or over 0.05 eV lower."], "sites": [{"site_under_the_outermost_atoms_Å": 0.0, "the_guest_lies": "in the site", "formation_energy_eV": {"rev-vdW-DF2": -2.8, "RPBE": -2.55, "BEEF-vdW": -2.57, "r²SCAN+rVV10": -2.99, "range": "0.44 eV, 16% of their mean size", "signs": "agree"}, "energy_over_that_at_5.2_Å_eV": {"rev-vdW-DF2": -0.61, "RPBE": -0.38, "BEEF-vdW": -0.28, "r²SCAN+rVV10": -0.66, "range": "0.38 eV, 79% of their mean size", "signs": "agree"}, "in_rev-vdW-DF2": {"move_off_the_site_Å": 0.18, "height_over_the_clean_face's_outermost_atoms_Å": 0.18, "nearest_neighbours_Å": {"Rh": [2.68, 2.68, 2.69, 2.69, 2.72, 2.72, 2.73]}, "bader_charge_e": 1.46, "largest_move_of_a_film_atom_Å": 0.04, "it_and_its_neighbours_Å": "Zr 0.00 0.00 0.18; Rh 1.33 1.90 -1.18; Rh -1.33 -1.90 -1.18; Rh 2.23 -0.63 -1.19; Rh -2.23 0.63 -1.19; Rh -0.91 2.56 0.02; Rh 0.91 -2.56 0.02; Rh 0.00 0.00 -2.56"}}, {"site_under_the_outermost_atoms_Å": 1.2, "the_guest_lies": "in the site", "formation_energy_eV": {"rev-vdW-DF2": -2.67, "RPBE": -2.58, "BEEF-vdW": -2.66, "r²SCAN+rVV10": -2.85, "range": "0.27 eV, 10% of their mean size", "signs": "agree"}, "energy_over_that_at_5.2_Å_eV": {"rev-vdW-DF2": -0.48, "RPBE": -0.41, "BEEF-vdW": -0.38, "r²SCAN+rVV10": -0.52, "range": "0.14 eV, 31% of their mean size", "signs": "agree"}, "in_rev-vdW-DF2": {"move_off_the_site_Å": 0.2, "height_over_the_clean_face's_outermost_atoms_Å": -1.0, "nearest_neighbours_Å": {"Rh": [2.65, 2.65, 2.66, 2.66, 2.7, 2.7, 2.81, 2.81, 2.82, 2.82, 2.92]}, "bader_charge_e": 1.57, "largest_move_of_a_film_atom_Å": 0.13, "it_and_its_neighbours_Å": "Zr 0.00 0.00 -1.00; Rh -1.43 -1.95 0.08; Rh 1.43 1.95 0.08; Rh 2.35 -0.62 0.07; Rh -2.35 0.62 0.07; Rh 0.90 -2.54 -1.17; Rh -0.90 2.54 -1.17; Rh -1.35 -1.91 -2.57; Rh 1.35 1.91 -2.57; Rh 2.25 -0.64 -2.57; Rh -2.25 0.64 -2.57; Rh 0.00 0.00 -3.93"}}, {"site_under_the_outermost_atoms_Å": 4.0, "the_guest_lies": "in the site", "formation_energy_eV": {"rev-vdW-DF2": -2.35, "RPBE": -2.32, "BEEF-vdW": -2.41, "r²SCAN+rVV10": -2.49, "range": "0.17 eV, 7% of their mean size", "signs": "agree"}, "energy_over_that_at_5.2_Å_eV": {"rev-vdW-DF2": -0.15, "RPBE": -0.15, "BEEF-vdW": -0.13, "r²SCAN+rVV10": -0.16, "range": "0.03 eV, 20% of their mean size", "signs": "agree"}, "in_rev-vdW-DF2": {"move_off_the_site_Å": 0.1, "height_over_the_clean_face's_outermost_atoms_Å": -3.85, "nearest_neighbours_Å": {"Rh": [2.69, 2.69, 2.71, 2.71, 2.72, 2.72, 2.72, 2.72, 2.72, 2.72, 2.75, 2.79]}, "bader_charge_e": 1.58, "largest_move_of_a_film_atom_Å": 0.12, "it_and_its_neighbours_Å": "Zr 0.00 0.00 -3.85; Rh -0.90 2.54 -3.93; Rh 0.90 -2.54 -3.93; Rh -1.38 -1.93 -2.54; Rh 1.38 1.93 -2.54; Rh 2.29 -0.64 -2.54; Rh -2.29 0.64 -2.54; Rh -1.35 -1.91 -5.23; Rh 1.35 1.91 -5.23; Rh 2.26 -0.64 -5.23; Rh -2.26 0.64 -5.23; Rh 0.00 0.00 -1.10; Rh 0.00 0.00 -6.63"}}, {"site_under_the_outermost_atoms_Å": 5.2, "the_guest_lies": "in the site", "formation_energy_eV": {"rev-vdW-DF2": -2.19, "RPBE": -2.17, "BEEF-vdW": -2.29, "r²SCAN+rVV10": -2.33, "range": "0.16 eV, 7% of their mean size", "signs": "agree"}, "in_rev-vdW-DF2": {"move_off_the_site_Å": 0.01, "height_over_the_clean_face's_outermost_atoms_Å": -5.24, "nearest_neighbours_Å": {"Rh": [2.68, 2.69, 2.69, 2.7, 2.7, 2.71, 2.71, 2.74, 2.74, 2.74, 2.74, 2.74]}, "bader_charge_e": 1.57, "largest_move_of_a_film_atom_Å": 0.11, "it_and_its_neighbours_Å": "Zr 0.00 0.00 -5.24; Rh 0.00 0.00 -7.92; Rh -0.90 2.54 -5.21; Rh 0.90 -2.54 -5.21; Rh 1.35 1.91 -3.90; Rh -1.35 -1.91 -3.90; Rh -2.26 0.64 -3.90; Rh 2.26 -0.64 -3.90; Rh 1.36 1.93 -6.62; Rh -1.36 -1.93 -6.62; Rh 0.00 0.00 -2.50; Rh -2.28 0.64 -6.62; Rh 2.28 -0.64 -6.62"}}], "run_times": ["rev-vdW-DF2 single points on a crystal at several volumes in VASP, 2 runs (1 to 2 atoms): 289 to 361 s each on 16 vCPUs (AMD EPYC, Intel Xeon).", "RPBE single points on a crystal at several volumes in VASP, 2 runs (1 to 2 atoms): 28 to 52 s each on 16 vCPUs (Intel Xeon).", "BEEF-vdW single points on a crystal at several volumes in VASP, 2 runs (1 to 2 atoms): 242 to 356 s each on 16 vCPUs (Intel Xeon).", "r²SCAN+rVV10 single points on a crystal at several volumes in VASP, 2 runs (1 to 2 atoms): 82 to 272 s each on 16 vCPUs (AMD EPYC).", "a search with the learned potential PET-MAD, 5 runs (48 atoms): 40 to 74 s each on 16 vCPUs (AMD EPYC).", "rev-vdW-DF2 relaxation of a slab in VASP, with the learned potential PET-MAD choosing the steps, 6 runs (48 atoms): 662 to 1,099 s each on 16 vCPUs (AMD EPYC, Intel Xeon).", "rev-vdW-DF2 single point on a slab in VASP, with Bader's charges by critic2, 5 runs (48 atoms): 518 to 733 s each on 16 vCPUs (AMD EPYC, Intel Xeon).", "RPBE, BEEF-vdW and r²SCAN+rVV10 single points on a slab in VASP, 5 runs (48 atoms): 1,880 to 3,169 s each on 16 vCPUs (AMD EPYC, Intel Xeon).", "rev-vdW-DF2 test for spin in VASP, 5 runs (48 atoms): 2,470 to 9,623 s each on 16 vCPUs (AMD EPYC, Intel Xeon)."]}